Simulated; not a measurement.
{"formula": "Hf2CrZn", "space_group": "P4/mmm", "property": "magnetocrystalline anisotropy and orbital moments", "method": {"name": "r²SCAN with spin–orbit coupling, in the projected form, by second variation, summed by tetrahedra", "program": "dft", "known_error": "On 20 ferromagnetic metals in our tests, given their measured structures and orders, it had the measured easy direction for 16 and the anisotropy constant within a factor of two for 10, but another order can reverse its sign. r²SCAN has no unique form for spins that can tilt. On 60 random magnets with small cells, in the DFT code but with smearing, older PAW data and coarser k-meshes, the spin–orbit part in its multicollinear form, which we trust less, differed from the projected form's by a median of 21%, and had the other sign for 6. In the projected form, second variation came within 10% of self-consistent runs for 56 of the 58 of those that had both."}, "notes": ["The anisotropy field is 2K/M, the magnetic hardness is √(K/μ₀M²), and the bound on the energy product is for a coercivity as large as that field.", "With so heavy an element, second variation can be a third off a self-consistent result.", "The anisotropy is for 0 K, and includes the dipolar energy. We haven't tested the orbital moments against measurements.", "The remaining notes are on the crystal's structure and ground state.", "r²SCAN puts the magnetic metals Cr, Fe and Co too low in energy beside many of their compounds, so one that has been made can seem unstable, most of all where that element is among its competing phases.", "r²SCAN can give a metal moments that are too large, or that the real one lacks, and can choose the wrong order."], "values": {"anisotropy_constant_MJ_per_m3": 4.91, "anisotropy_energy_meV_per_magnetic_atom": 2.2, "easy_axis": "c", "direction_is_clear_of_the_k_point_error": true, "anisotropy_field_T": 49, "magnetic_hardness_parameter": 9.8, "bound_on_the_energy_product_kJ_per_m3": 13, "spin_magnetisation_T": 0.25, "orbital_moments_μB": {"spins along c": {"Hf": -0.047, "Cr": -0.096}, "spins along a": {"Hf": -0.038, "Cr": -0.074}}}, "structure": {"cell": {"a": 3.23, "c": 6.754}, "sites": [["Hf", "2g", 0, 0, 0.2444], ["Cr", "1c", 0.5, 0.5, 0], ["Zn", "1d", 0.5, 0.5, 0.5]], "relaxed_in": "r²SCAN", "starting_structure": "a calculated one from the Alexandria database"}, "ground_state": {"method": "r²SCAN", "program": "dft", "energy_above_hull_meV_per_atom": 91, "magnetic_order": "ferromagnetic"}, "notes_on_the_results": {"notes": ["Spin–orbit coupling is added to the collinear state by second variation. In r²SCAN the spin moments within atomic spheres are Hf −0.21, Cr 2.17 μB.", "The easy axis is c. Spins at right angles to it, along a, cost 2.16 meV per magnetic atom more, so K = 4.91 MJ/m³, to within about 0.16 from the k-points and how they are summed.", "In meV per magnetic atom, the energy along a less that along c is made of +2.33 from spin–orbit coupling in second variation with smearing, −0.14 from removing the smearing and −0.03 from the dipolar fields between the atoms (without a sample's shape). Half the change in each element's spin–orbit energy is Hf +2.25, Cr −0.06, Zn −0.09. That splits what two elements cause together equally between them, and would add up to the first part if second order were exact.", "Orbital moments are means over a site's atoms, projected on orthogonalised (Löwdin) atomic orbitals, in second variation, and positive where parallel to the atom's spin.", "The dipolar part is summed over the spin density of the run without spin–orbit coupling. It leaves out each atom's field on itself, taking an atom to be all the points that lie nearest to it.", "In its projected form, r²SCAN sees the spin density only along the direction that is being tested, so a tilt of the spins away from that direction has no exchange field.", "The finest k-mesh has 13,824 points. The directions' energies are summed on it by tetrahedra, which have no smearing but converge more slowly with the k-mesh. The density, the spin and orbital moments and the elements' shares have a Gaussian smearing of 0.1 eV. The PAW data and the cutoff, of 528 eV, are the defaults of the DFT code."]}, "run_times": {"this_property": ["r²SCAN single point (4 atoms, 512 k-points, spin-polarised): 14 s on 4 vCPUs (Intel Xeon).", "NumPy and SciPy, dipolar sum over the spin density: 2 s on 4 vCPUs (Intel Xeon).", "r²SCAN single point with force-theorem magnetic anisotropy, continued from the converged state, 2 runs (4 atoms, 512 k-points, spin-polarised): 82 s (4,096-point k-mesh for the non-self-consistent bands) and 2.1 min (13,824-point k-mesh for the non-self-consistent bands) on 4 vCPUs (Intel Xeon).", "Together these used 15 vCPU-minutes."]}}